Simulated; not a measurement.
{"formula": "BaLa3Mn4O12", "space_group": "Pmm2", "property": "magnetic ground state among collinear orders", "method": {"name": "r²SCAN+U (U = 1.7 eV on Mn)", "program": "dft", "known_error": "On oxides and halides with a U in our tests, it told rightly whether a magnet has a net moment or is an antiferromagnet in 158 of 184, missed measured ordered moments by 0.3 μB on average, and gave an order to 10 of 11 that really have none. Its competing phases and elements may have used any of our builds. Put on one zero, their energies agreed within 0.13 meV per atom in nine of ten, but about one magnetic run in fifty ended in another state."}, "notes": ["The moments are spins alone, and a site's is that within a sphere whose radius is about 0.4 of its atom's shortest bond.", "A label such as Mn1 counts that element's sites, in the structure's order.", "The polarisation is averaged over about 0.1 eV."], "caution": "Some of these results are doubtful; see the notes after them.", "structure": {"cell": {"a": 5.531, "b": 7.793, "c": 5.571}, "sites": [["Ba", "1a", 0, 0, 0.0004], ["La", "1b", 0, 0.5, 0.0075], ["La", "1c", 0.5, 0, 0.5087], ["La", "1d", 0.5, 0.5, 0.5077], ["Mn", "2g", 0, 0.2513, 0.5033], ["Mn", "2h", 0.5, 0.2514, 0.0029], ["O", "1a", 0, 0, 0.4717], ["O", "1b", 0, 0.5, 0.5629], ["O", "1c", 0.5, 0, 0.0652], ["O", "1d", 0.5, 0.5, 0.9503], ["O", "4i", 0.2498, 0.2865, 0.2526], ["O", "4i", 0.2615, 0.2327, 0.7405]], "relaxed_in": "r²SCAN+U (U = 1.7 eV on Mn)", "starting_structure": "a calculated one from the Alexandria database"}, "values": {"magnetic_order": "ferromagnetic", "kind_of_order_is_decided_in_this_method": false, "net_moment_μB_per_formula_unit": 15.0, "magnetisation_T": 0.73, "site_moments_μB": {"Mn1": 3.31, "Mn2": 3.33}, "spin_polarisation_at_fermi_level_percent": 100, "whole_band_gap_of_the_insulating_spin_eV": 3.75, "list_of_orders": [{"order": "parallel spins", "energy_meV_per_magnetic_atom": 0}, {"order": "spins opposed in none of the Mn2–Mn2 pairs at 3.88 Å, none of the Mn1–Mn1 pairs at 3.88 Å, all at 3.92 Å, none of the Mn1–Mn2 pairs at 3.92 Å and none of the Mn1–Mn1 pairs at 5.53 Å", "energy_meV_per_magnetic_atom": 57}, {"order": "spins opposed in all of the Mn2–Mn2 pairs at 3.88 Å, all of the Mn1–Mn1 pairs at 3.88 Å, none at 3.92 Å, none of the Mn1–Mn2 pairs at 3.92 Å and none of the Mn1–Mn1 pairs at 5.53 Å", "energy_meV_per_magnetic_atom": 62}, {"order": "spins opposed in all of the Mn2–Mn2 pairs at 3.88 Å, all of the Mn1–Mn1 pairs at 3.88 Å, all at 3.92 Å, all of the Mn1–Mn2 pairs at 3.92 Å and none of the Mn1–Mn1 pairs at 5.53 Å", "energy_meV_per_magnetic_atom": 491}]}, "ground_state": {"method": "r²SCAN+U", "program": "dft", "energy_above_hull_meV_per_atom": 0}, "notes_on_the_results": {"notes": ["By their coarse meshes of k-points, the list's energies can be several meV off.", "The pairs that O bridges at over 140° are Mn–O–Mn at 3.88 Å (161 to 163°) and 3.92 Å (160 to 170°).", "This is the lowest state found from 32 collinear starts. The list's distances and energies, per Mn, are from rougher runs with fewer k-points, on the structure relaxed from parallel spins. With the two compared states relaxed and with the full k-points, the best other state of short period (spins opposed in all of the Mn2–Mn2 pairs at 3.88 Å, all of Mn1–Mn1 at 3.88 Å, all at 3.92 Å, none of Mn1–Mn2 at 3.92 Å and none of Mn1–Mn1 at 5.53 Å) lies 89 meV per Mn higher. An order that turns over less often, as with two layers up and two down, or unevenly, as with one spin in four, lies closer to parallel spins, at +57 meV per Mn in the rougher runs, but isn't counted as the best other state. At least one more order whose period is longer than the shortest in its direction lies closer too, and isn't counted either. The list leaves out further states, from +105 up.", "The electrons with a U may settle in several states, and this is the lowest that a search found in this cell.", "It is a half-metal, with its gap in the minority spin.", "The crystal comes out as a metal with its U, which suits insulators: a U favours moments, and an order of charges or orbitals that would open a gap can be missed."]}}